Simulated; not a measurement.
{"formula": "SrMg3Si3", "space_group": "Cmcm", "property": "band gap", "method": {"name": "HSE06, without phonons or spin–orbit coupling", "program": "dft", "known_error": "In our tests HSE06 closed several narrow gaps, of up to 0.3 eV, and an optical one of 0.75 eV. A zero can also be false where the real crystal has a lower symmetry."}, "values": {"band_gap_eV": 0.0}, "structure": {"cell": {"a": 4.543, "b": 30.3, "c": 4.476}, "sites": [["Sr", "4c", 0, 0.0561, 0.25], ["Mg", "4c", 0, 0.6458, 0.25], ["Mg", "4c", 0, 0.7496, 0.25], ["Mg", "4c", 0, 0.8538, 0.25], ["Si", "4c", 0, 0.1979, 0.25], ["Si", "4c", 0, 0.4048, 0.25], ["Si", "4c", 0, 0.483, 0.25]], "relaxed_in": "r²SCAN", "starting_structure": "a calculated one, made by putting other elements into a structure from the Materials Project or the Crystallography Open Database and relaxing it with the learned potential PET-OMat"}, "ground_state": {"method": "r²SCAN", "program": "dft", "energy_above_hull_meV_per_atom": 4, "band_gap_eV": 0.0, "magnetic_order": "none"}, "run_times": {"this_property": ["HSE06 single point with band energies (14 atoms, 60 k-points, bands at 7 k-points): 3.5 min on 16 vCPUs (AMD EPYC)."]}}